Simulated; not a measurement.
{"formula": "LiPr2OsO6", "space_group": "P2_1/c", "property": "electronic permittivity and Born charges", "method": {"name": "HSE06 perturbation theory, with the ions held, on the structure from r²SCAN, in its magnetic order and averaged over that order's domains", "program": "our DFT code", "known_error": "In our tests of HSE06 on 15 magnetic insulators, beside four in which it gave no value or didn't finish, the electronic permittivity was typically 6% from the measured one, and no crystal's mean error was much over 10%, except in two compounds of Eu, whose values were 20 and 51% too high, but no tested crystal had 4f in the core or had a moment on a 4d or 5d metal."}, "notes": ["The indices and the reflectance, at normal incidence, hold well below the gap and above the vibrations, and the polarisability is by Clausius and Mossotti's relation. A single permittivity is a mean over directions, and the single index and the reflectance follow from the mean electronic permittivity. The principal indices are listed lowest first, and the birefringence is their spread.", "Tensors have x along a and y in the plane of a and b, and a Born tensor is that of the atom at its site's listed position, with a row for each direction of the field. An element's sites are numbered in the structure's order.", "The structure's stability wasn't tested in HSE06.", "The values leave out spin–orbit coupling.", "The remaining notes are on the crystal's structure and ground state.", "Pr is calculated as trivalent, with its 4f electrons held in the core, so their moment and levels are left out. Its PAW file is pslibrary's, regenerated with an added f projector that was set by agreement with VASP.", "Pr's filled 4f level can really lie above the anions' bands, and narrow the gap greatly.", "With spin–orbit coupling a gap in r²SCAN is usually too narrow, so it needn't be nearer the real one than the gap without.", "The ground state's values with spin–orbit coupling are our DFT code's without it, plus the changes that VASP finds in r²SCAN, since our DFT code can't add it with our PAW files that hold 4f electrons in the core.", "The magnetic orders were compared without spin–orbit coupling, which is strong on Os, and can change which is lowest.", "r²SCAN can choose the wrong magnetic order, or give one to a crystal that really has none."], "caution": "Some of these results are doubtful; see the notes after them.", "structure": {"cell": {"a": 5.486, "b": 5.748, "c": 9.505, "beta": 124.84}, "sites": [["Li", "2a", 0, 0, 0], ["Pr", "4e", 0.2348, 0.0622, 0.7489], ["Os", "2d", 0.5, 0, 0.5], ["O", "4e", 0.1661, 0.1917, 0.4556], ["O", "4e", 0.2636, 0.7154, 0.4517], ["O", "4e", 0.3448, 0.0248, 0.2566]], "relaxed_in": "r²SCAN", "starting_structure": "a calculated one from the Materials Project"}, "values": {"electronic_permittivity": 4.68, "refractive_index": 2.16, "principal_refractive_indices": [2.128, 2.177, 2.181], "birefringence": 0.052, "reflectance_below_the_gap": 0.135, "electronic_polarisability_Å3_per_formula_unit": 16.2, "electronic_permittivity_tensor": [[4.69, 0, 0.09], [0, 4.76, 0], [0.09, 0, 4.58]], "born_charges_e": [{"site": "Li", "mean": 1.44, "tensor": [[1.39, 0.13, -0.16], [-0.11, 1.47, 0.03], [0.16, 0.05, 1.45]]}, {"site": "Pr", "mean": 4.06, "tensor": [[4.19, 0.26, 0.28], [0.19, 4.1, 0.22], [-0.12, 0.5, 3.89]]}, {"site": "Os", "mean": 5.0, "tensor": [[5.06, -0.02, -0.27], [0.56, 4.94, -0.17], [0.49, 0.17, 4.99]]}, {"site": "O1", "mean": -2.4, "tensor": [[-2.97, 0.39, -0.22], [0.34, -2.12, 0.24], [-0.35, 0.15, -2.1]]}, {"site": "O2", "mean": -2.46, "tensor": [[-2.1, -0.47, -0.46], [-0.48, -3.21, -0.57], [-0.45, -0.52, -2.05]]}, {"site": "O3", "mean": -2.42, "tensor": [[-2.34, 0.28, 0.62], [0.28, -1.97, 0.31], [0.6, 0.28, -2.95]]}]}, "ground_state": {"method": "r²SCAN", "program": "our DFT code", "energy_above_hull_meV_per_atom": 0, "magnetic_order_without_4f_moments": "antiferromagnetic"}, "notes_on_the_results": {"notes": ["Where the gap without exact exchange is narrow or closed, as it is here, HSE06's electronic permittivity can be far off.", "The remaining notes are on the crystal's structure and ground state.", "The ground state's band edges weren't searched for again with spin–orbit coupling, so its gap with that may be too wide.", "Without a U, the gap in r²SCAN of a compound with moments on an open d shell can be several times too narrow."]}, "run_times": {"this_property": ["Our DFT code, HSE06 single point (40 atoms, 16 k-points, spin-polarised): 21 min on 16 vCPUs (AMD EPYC).", "Our DFT code, HSE06 DFPT permittivity and Born charges with their ground state (40 atoms, 16 k-points, spin-polarised): 68 min on 32 vCPUs (AMD EPYC).", "Together these used 42 vCPU-hours."]}}